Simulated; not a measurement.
{"formula": "Sr6SnO8", "space_group": "Fm-3m", "property": "point defect", "of": {"defect": "Sr on Sn's site"}, "method": {"name": "HSE06 supercell at one k-point, with the atoms held where r²SCAN left them after a search in PBEsol, and corrected for its size", "program": "VASP 6.6.1, with our DFT code for the band gap and the permittivities, and pydefect 0.10.1 for the correction", "known_error": "This sort of defect wasn't checked systematically, but donors' levels deeper than 0.1 eV were 0.3 eV from measured ones on average, and anion vacancies' 0.5 eV; it binds localised holes less deeply than our study in r²SCAN, by up to 2 eV in the widest gaps."}, "notes": ["The remaining notes are on the crystal's structure and ground state.", "The gap in r²SCAN is typically 20 to 30% too narrow, by our tests."], "caution": "Some of these results are doubtful; see the notes after them.", "values": {"stable_charges": null, "transition_levels": null}, "structure": {"cell": {"a": 10.135}, "sites": [["Sr", "24d", 0, 0.25, 0.25], ["Sn", "4a", 0, 0, 0], ["O", "8c", 0.25, 0.25, 0.25], ["O", "24e", 0.2105, 0, 0]], "relaxed_in": "r²SCAN", "starting_structure": "a calculated one, made by putting other elements into a structure from the Materials Project or the Crystallography Open Database and relaxing it with the learned potential PET-OMat"}, "ground_state": {"method": "r²SCAN", "program": "our DFT code", "energy_above_hull_meV_per_atom": 31, "magnetic_order": "none"}, "notes_on_the_results": {"notes": ["Charges from +2 to −2 were calculated, in a supercell of 60 atoms whose images lie 10.1 Å apart. There, at one mean-value k-point, away from Γ, VASP relaxed 18 defect structures with PBEsol, and then, with r²SCAN, the best at each charge that the defect held. A relaxation stops, often at its first step in the second functional, once it is predicted to gain under 4 meV more in the first or 8 meV in the second, and that gain is counted. One that runs out of steps may have up to 50 meV left. The size correction (after Kumagai and Oba) uses a static permittivity of 12.1.", "VASP then ran HSE06 on five of the defect's structures and on the perfect cell, with the atoms held. Those are the states that were stable in r²SCAN or might become so, and the hybrid hasn't tested any other charge. The valence-band top is the perfect cell's highest level, moved by r²SCAN's step from its k-point to the true top, and the gap of 4.0 eV is HSE06's by our DFT code. These values leave out spin–orbit coupling, which hardly changes the ground state's gap.", "Its levels in HSE06 aren't settled, since not every run finished soundly.", "Counting from the valence-band top, the study from r²SCAN's energies, in the same gap, has (+1/0) at 0.73 eV; (0/−1) unsettled at 0.95 eV; (−1/−2) at 1.70 eV. That study's energy at a charge of −1 isn't plain r²SCAN's, whose self-interaction tends to spread a carrier. The trapped hole's energy is taken from its orbital, as calculated in the same structure without that carrier. Not all of that study's levels are settled.", "These further numbers aren't settled. By HSE06's own states, at +1, 0, −1 and −2, (+1/0) lies 0.71 eV above the valence-band top, (0/−1) lies 0.77 eV above the valence-band top and (−1/−2) lies 1.30 eV above the valence-band top."]}, "run_times": {"this_property": ["Our DFT code, r²SCAN single point (15 atoms, 4×4×4 k-mesh): 11 s on 4 vCPUs (Intel Xeon 6975P-C).", "Our DFT code, HSE06 single point (15 atoms, 4×4×4 k-mesh): 19 s on 16 vCPUs (Intel Xeon 6975P-C).", "Our DFT code, r²SCAN single point with band energies (15 atoms, 4×4×4 k-mesh, bands at 4 k-points): 7 s on 4 vCPUs (Intel Xeon Platinum 8488C).", "Our DFT code, r²SCAN DFPT Γ-point phonons, permittivity and Born charges with their ground state (15 atoms, 4×4×4 k-mesh, further k-points of its own for the field's response): 35 s on 16 vCPUs (AMD EPYC).", "pydefect, finite-size charge corrections, 26 runs: 1 to 7 s each on 4 vCPUs, summing to 82 s.", "Its runs, timed or not, include those on the perfect crystal, and the semilocal search for the defect's structures."]}}